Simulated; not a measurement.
{"formula": "RbH2AsO4", "space_group": "Fdd2", "property": "orbital make-up of the electronic states", "method": {"name": "r²SCAN, with Löwdin's projections of the states", "program": "our DFT code", "known_error": "In our tests on 61 crystals, our DFT code and VASP agreed within 0.05 eV on a centre and 1 point on a share nine times in ten, but another choice of orbitals often changes a share by 10 to 60% of itself, and typically moves a centre by 0.1 eV, or by 0.3 for an early metal's d and 0.7 for a metal's p."}, "notes": ["Our DFT code projects the states on free atoms' orbitals, made orthogonal by Löwdin's method, and our own script averages over energy, so counts and shares are approximate.", "A shell's centre is the mean energy of the middle 80% of its filled states, over all its element's atoms, and its marks are the means around their 10% and 90% points. Its count includes its share of the bonds, so a formally empty shell has one too.", "What a shell has below the lowest energy that is counted, as in the 2s bands of N, O and F, is left out, so its count can be short.", "Energies are from the valence-band top, and states are counted down to −12 eV, or −17 for Rb 4p and As 4s. A shell may have gaps between its marks, so its centre is a mean and needn't be a level. Weight in a distant band can pull a mark far out, and the centre too.", "The shares of the highest filled and the lowest empty state are means over any states that are degenerate with them. Those within 0.3 eV can differ, since a flatter band nearby can outweigh that state.", "These states are calculated without spin–orbit coupling, which would split Rb 4p.", "The remaining notes are on the crystal's structure and ground state.", "The gap in r²SCAN is typically 20 to 30% too narrow, by our tests."], "caution": "Some of these results are doubtful; see the notes after them.", "structure": {"cell": {"a": 11.002, "b": 11.185, "c": 7.453}, "sites": [["Rb", "8a", 0, 0, 0], ["H", "16b", 0.0665, 0.2154, 0.631], ["As", "8a", 0, 0, 0.5191], ["O", "16b", 0.0329, 0.3781, 0.1368], ["O", "16b", 0.1302, 0.2826, 0.6259]], "relaxed_in": "r²SCAN", "starting_structure": "a calculated one from the Open Quantum Materials Database"}, "values": {"filled_shells": {"Rb 4p": {"electrons_per_atom": 6.0, "centre_eV": -7.82, "lower_mark_eV": -8.0, "upper_mark_eV": -7.7}, "H 1s": {"electrons_per_atom": 0.4, "centre_eV": -6.26, "lower_mark_eV": -8.8, "upper_mark_eV": -3.3}, "As 4s": {"electrons_per_atom": 0.6, "centre_eV": -8.27, "lower_mark_eV": -8.9, "upper_mark_eV": -5.2}, "As 4p": {"electrons_per_atom": 1.2, "centre_eV": -4.2, "lower_mark_eV": -6.6, "upper_mark_eV": -2.1}, "O 2p": {"electrons_per_atom": 5.0, "centre_eV": -2.04, "lower_mark_eV": -6.3, "upper_mark_eV": -0.2}}, "shares_within_0.3_eV_of_the_valence_band_top_percent": {"O 2p": 98, "As 4p": 1, "the rest": 2}, "shares_within_0.3_eV_of_the_conduction_band_bottom_percent": {"O 2p": 16, "As 4s": 14, "H 1s": 5, "the rest": 66}, "shares_of_the_highest_filled_state_percent": {"O 2p": 98, "As 4p": 1, "the rest": 2}, "shares_of_the_lowest_empty_state_percent": {"O 2p": 14, "As 4s": 12, "H 1s": 4, "the rest": 70}}, "ground_state": {"method": "r²SCAN", "program": "our DFT code", "energy_above_hull_meV_per_atom": 0, "magnetic_order": "none"}, "notes_on_the_results": {"notes": ["The highest energy at which Rb 4p holds most of the states is −7.66 eV, and the next band begins 1.30 eV above that.", "The rest of the states lies in shells that aren't named, such as most elements' outer s, or in no orbital, as between the atoms. At the conduction-band bottom it is so large that the named shells are a poor description. Most metals' empty p shells aren't projected on, so their neighbours' counts and shares take in part of that weight."]}, "run_times": {"this_property": ["Our DFT code, r²SCAN single point with density of states (16 atoms, 5×5×5 k-mesh, 10×10×10 k-mesh for the density of states): 36 s on 16 vCPUs (Intel Xeon)."]}}